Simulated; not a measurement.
{"formula": "CaTi2O2(PO4)2", "space_group": "Fdd2", "property": "spin–orbit splittings at the band edges", "method": {"name": "r²SCAN with spin–orbit coupling", "program": "dft", "known_error": "In our tests on 11 semiconductors with no atom heavier than tellurium, r²SCAN's split-off energies were typically 5% under the measured ones (in Carrier and Wei, arXiv:cond-mat/0403409), while its gaps are usually too narrow, and its spin splittings have had only one test against measurement (Sakano et al., arXiv:1205.3005)."}, "notes": ["The bands, and so the gap, were made self-consistent with spin–orbit coupling, with no atom moved.", "The remaining notes are on the crystal's structure and ground state.", "In a wide-gap oxide of Ti, V, Nb, Ta, Mo or W, the gap in r²SCAN is typically 0 to 15% below the measured edge of absorption, by our tests."], "values": {"r²SCAN_gap_without_the_coupling_eV": 3.06, "r²SCAN_gap_with_the_coupling_eV": 3.05, "valence_top_at": "Γ", "conduction_bottom_at": "Γ", "valence_spin_splitting_meV": 0, "valence_spin_splitting_coefficient_α_eV_Å": "under 0.05", "conduction_spin_splitting_meV": 0, "conduction_spin_splitting_coefficient_α_eV_Å": "under 0.05"}, "structure": {"cell": {"a": 11.732, "b": 16.102, "c": 7.223}, "sites": [["Ca", "8a", 0, 0, 0], ["Ti", "16b", 0.1152, 0.1201, 0.6108], ["P", "16b", 0.0002, 0.2081, 0.9953], ["O", "16b", 0.0001, 0.4171, 0.9955], ["O", "16b", 0.0117, 0.15, 0.828], ["O", "16b", 0.0141, 0.3482, 0.6659], ["O", "16b", 0.1045, 0.2347, 0.4766], ["O", "16b", 0.1071, 0.2631, 0.0139]], "relaxed_in": "r²SCAN", "starting_structure": "a calculated one from the Materials Project"}, "ground_state": {"method": "r²SCAN", "program": "dft", "energy_above_hull_meV_per_atom": 44, "magnetic_order": "none"}, "notes_on_the_results": {"notes": ["Without the coupling, neither edge is a threefold level that lies clear of the other bands, so no split-off energy is given.", "Spins at the valence edge: the band's two branches lie within 1 meV of each other. Near Γ they have no splitting that is linear in k, or one with a coefficient under 0.05 eV Å. The fit gives about 0.009, which is too small to be resolved here.", "Spins at the conduction edge: the band's two branches lie within 1 meV of each other. Near Γ they have no splitting that is linear in k, or one with a coefficient under 0.05 eV Å."]}, "run_times": {"this_property": ["r²SCAN+SOC single point with band energies (30 atoms, 32 k-points, with a search for the band edges over many further k-points): 88 s on 16 vCPUs (AMD EPYC)."]}}